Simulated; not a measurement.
{"formula": "AgPd(SO4)2", "space_group": "C2/m", "property": "electronic permittivity and Born charges", "method": {"name": "HSE06 perturbation theory, with the ions held, on the structure from r²SCAN, in its magnetic order", "program": "dft", "known_error": "In our tests of HSE06 on 15 magnetic insulators, beside four in which it gave no value or didn't finish, the electronic permittivity was typically 6% from the measured one, and no crystal's mean error was much over 10%, except in two compounds of Eu, whose values were 20 and 51% too high, but no tested crystal had a moment on a 4d or 5d metal."}, "notes": ["The indices and the reflectance, at normal incidence, hold well below the gap and above the vibrations, and the polarisability is by Clausius and Mossotti's relation. A single permittivity is a mean over directions, and the single index and the reflectance follow from the mean electronic permittivity. The principal indices are listed lowest first, and the birefringence is their spread.", "Tensors have x along a and y in the plane of a and b, and a Born tensor is that of the atom at its site's listed position, with a row for each direction of the field. An element's sites are numbered in the structure's order.", "The structure's stability wasn't tested in HSE06.", "The remaining notes are on the crystal's structure and ground state.", "r²SCAN can choose the wrong magnetic order, or give one to a crystal that really has none."], "caution": "Some of these results are doubtful; see the notes after them.", "structure": {"cell": {"a": 8.281, "b": 5.158, "c": 7.241, "beta": 88.09}, "sites": [["Ag", "2a", 0, 0, 0], ["Pd", "2c", 0, 0, 0.5], ["S", "4i", 0.3614, 0, 0.7185], ["O", "4i", 0.2643, 0, 0.5548], ["O", "4i", 0.2767, 0, 0.8966], ["O", "8j", 0.0286, 0.2629, 0.2872]], "relaxed_in": "r²SCAN", "starting_structure": "a calculated one, made by putting other elements into a structure from the Materials Project or the Crystallography Open Database and relaxing it with the learned potential PET-OMat"}, "values": {"electronic_permittivity": 4.64, "refractive_index": 2.15, "principal_refractive_indices": [1.897, 2.154, 2.382], "birefringence": 0.485, "reflectance_below_the_gap": 0.134, "electronic_polarisability_Å3_per_formula_unit": 20.2, "electronic_permittivity_tensor": [[4.57, 0, -1.04], [0, 4.64, 0], [-1.04, 0, 4.7]], "born_charges_e": [{"site": "Ag", "mean": 1.43, "tensor": [[1.28, 0, 0.08], [0, 1.17, 0], [-0.07, 0, 1.84]]}, {"site": "Pd", "mean": 2.99, "tensor": [[3.04, 0, -0.34], [0, 3.81, 0], [0.09, 0, 2.12]]}, {"site": "S", "mean": 4.43, "tensor": [[4.27, 0, 1.44], [0, 6.21, 0], [-1.06, 0, 2.81]]}, {"site": "O1", "mean": -1.53, "tensor": [[-2.42, 0, -1.63], [0, -1.05, 0], [-0.37, 0, -1.11]]}, {"site": "O2", "mean": -1.48, "tensor": [[-1.37, 0, 0.27], [0, -1.4, 0], [0.74, 0, -1.68]]}, {"site": "O3", "mean": -1.81, "tensor": [[-1.32, -1.16, 0.03], [-1.17, -3.12, 0.51], [0.34, 0.92, -1.0]]}]}, "ground_state": {"method": "r²SCAN", "program": "dft", "energy_above_hull_meV_per_atom": 0, "magnetic_order": "antiferromagnetic"}, "notes_on_the_results": {"notes": ["Those differ slightly, which adds to the error of any difference between the runs, and can by itself fail a check.", "The field's first k-mesh was too coarse, so HSE06's response is from a finer one.", "Where the gap without exact exchange is narrow or closed, as it is here, HSE06's electronic permittivity can be far off.", "The remaining notes are on the crystal's structure and ground state.", "Without a U, the gap in r²SCAN of a compound with moments on an open d shell can be several times too narrow."]}, "run_times": {"this_property": ["HSE06 single point (24 atoms, 24 k-points, spin-polarised): 49 s on 16 vCPUs (AMD EPYC).", "HSE06 DFPT permittivity and Born charges with their ground state (24 atoms, 24 k-points, spin-polarised): 45 min on 32 vCPUs (AMD EPYC).", "PBEsol+U single point, 4 runs (24 atoms, spin-polarised): from 12 s (24 k-points, light settings) to 22 s (36 k-points) on 4 vCPUs (AMD EPYC), summing to 65 s.", "PBEsol+U single point (24 atoms, 135 k-points, spin-polarised): 16 s on 16 vCPUs (AMD EPYC).", "PBEsol+U search for the lowest filling of the orbitals, 2 runs (24 atoms, 9 k-points, spin-polarised, light settings): 6 to 7 s each on 4 vCPUs (AMD EPYC).", "PBEsol+U single point with band energies, 2 runs (24 atoms, 135 k-points, spin-polarised): 21 s (bands at 15 k-points) and 34 s (bands at 114 k-points) on 16 vCPUs (AMD EPYC).", "HSE06 DFPT permittivity and Born charges with their ground state (24 atoms, 135 k-points, further k-points of its own for the field's response, spin-polarised): 76 min on 32 vCPUs (AMD EPYC).", "Together these used 65 vCPU-hours."]}}